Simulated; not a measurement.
{"reaction": "Cu(iPr-fmd) → Cu + iPr-fmd", "what": "Loss of iPr-fmd from (N,N'-diisopropylformamidinato)copper as a radical, in the gas", "ligands": {"iPr-fmd": "N,N'-diisopropylformamidinato"}, "about": "Each species is calculated as one uncharged molecule in vacuum, in its lowest form found, whatever its form in a real solid, liquid or vapour. Molecules are chosen to fill series, and some have never been made.", "series": ["Loss of iPr-fmd from M(iPr-fmd) as a radical, in the gas", "Loss of X from CuX as a radical, in the gas"], "method": {"program": "The DFT code, in Gaussian basis sets, with all electrons and scalar relativity (X2C).", "structures": "Shapes, conformers and spins were searched with the learned potential OrbMol-v2. The lowest few of each spin were then relaxed in PBE0-D3(BJ), which also gave the harmonic vibrations. That used x2c-TZVPPall on C and H, and the energies' basis on other atoms.", "energies": "Single points on those structures, each with a search for lower electronic states, in x2c-TZVPPall (quadruple zeta from K on) with added diffuse functions, and with no counterpoise correction. Open shells are unrestricted, and so is a singlet where that lowers it. Each species has the spin that is lowest in ωB97M-V, which is the main method. ωB97M(2) is a double hybrid. Its second-order term can fail badly for a partly filled d shell, above all in the first row.", "CCSD(T)": "On restricted Hartree–Fock orbitals, in x2c-TZVPPall, plus MP2's change on going to x2c-QZVPPall with added diffuse functions. Hf to Hg instead have cc-pwCVTZ-PP and cc-pwCVQZ-PP, with core potentials. The valence is correlated, with any shells just under it, and the rest is frozen. It isn't extrapolated to a complete basis. Where CCSD(T)'s reference wasn't Hartree–Fock's lowest determinant, both runs of MP2 kept that reference, by maximum overlap. ", "thermal_terms": "An ideal gas at 1 bar, of rigid rotors with PBE0-D3(BJ)'s unscaled harmonic vibrations. The entropy of modes under about 100 cm⁻¹ is damped by Grimme's formula. Only one conformer counts, so entropies and free energies of floppy molecules are rough. All the methods share these terms, and the spin–orbit shift.", "charges_and_bond_orders": "Intrinsic charges and spin populations come from the DFT code's own form of intrinsic atomic orbitals, and bond orders are Wiberg–Mayer indices in similar orbitals.", "spin_orbit_coupling": "Only degenerate radicals' first-order lowering is counted, from their PBE0 orbitals, or for a free atom from the DFT code's built-in PBE atom."}, "check_against_measurements": "This reaction counts as unchecked, as the check had too few cases like it. On 30 measured transition metals' bond enthalpies (nearly all to F, Cl or methyl, and none of them to Zr or Hf), ωB97M-V is off by a mean of 18 kJ/mol (4.8%), and passes the marks that were set beforehand.", "check_of_the_search": "Of 139 random reactions that were searched again, with 2.5 times the effort and other random starts, 0 of 263 species and 2 of 32 saddles came out over 4 kJ/mol lower. The largest fall in a barrier was 41 kJ/mol (13%). The reaction enthalpies moved by a mean of 0.1 kJ/mol (0.04%). That leaves out 1 whose repeat hadn't ended.", "doubts": ["Some of these results are doubtful; see the notes after them."], "products_less_reactants": {"enthalpy_at_298_K_kJ_per_mol": {"ωB97M-V": 268.8, "PBE0-D3(BJ)": 247.4, "r²SCAN-D4": 257.9, "ωB97M(2)": 282.3, "CCSD(T)": 291.6}, "agreement": "The 5 values agree on its sign. They span 44 kJ/mol, or 16% of ωB97M-V's.", "its_parts_kJ_per_mol": {"ωB97M-V electronic energy": 271.9, "spin–orbit shift": 0.0, "PBE0-D3(BJ) zero-point energy": -4.6, "heating to 298 K": 1.5}, "PBE0-D3(BJ)_entropy_at_298_K_J_per_mol_K": 142, "ωB97M-V_Gibbs_energy_at_1_bar_kJ_per_mol": {"298 K": 226, "500 K": 196, "700 K": 166}, "D3(BJ)_dispersion's_part_of_PBE0's_value_kJ_per_mol": 8.4}, "the_broken_bond_in_PBE0-D3(BJ)": {"ligand": "iPr-fmd", "binds": "by 2 of its 2 possible donor atoms", "distances_Å": {"Cu–N": [2.011, 2.012]}, "sum_of_those_bonds'_orders": 0.67, "ligand's_intrinsic_charge_e": -0.61, "ligand's_Bader_charge_e": -0.58, "electronic_energy_to_part_the_unrelaxed_fragments_kJ_per_mol": 264, "their_relaxation_afterwards_kJ_per_mol": {"the rest": 0, "the ligand": -15}}, "ceilings_on_the_rate": {"method": "A rough ceiling, as no path was searched: the equilibrium constant, times the rate at which the two products would rejoin if every collision of hard spheres 5 Å across did so, and at most kT/h. A barrier to rejoining, a change of spin or the need to line up makes the real rate lower, perhaps by powers of ten. It's the forward rate alone, in the high-pressure limit, so a small molecule at a reactor's pressure can be far slower, and a surface far faster. The rates aren't checked against measurements, and an error of 10 kJ/mol changes one 8-fold at 300 °C. The methods share their entropies, whose error can be tenfold too, and isn't in the spread.", "200 °C": {"log10_of_the_rate_per_s": {"ωB97M-V": -12.4, "PBE0-D3(BJ)": -10.0, "r²SCAN-D4": -11.2, "ωB97M(2)": -13.8, "CCSD(T)": -14.9}, "spread_across_methods_in_powers_of_ten": 4.9, "in_ωB97M-V": {"set_by": "the products' parting", "ΔH_kJ_per_mol": 269, "log10_of_the_prefactor_of_exp(−ΔH/RT)_per_s": 17.3}}, "300 °C": {"log10_of_the_rate_per_s": {"ωB97M-V": -7.2, "PBE0-D3(BJ)": -5.2, "r²SCAN-D4": -6.2, "ωB97M(2)": -8.4, "CCSD(T)": -9.2}, "spread_across_methods_in_powers_of_ten": 4.0, "in_ωB97M-V": {"set_by": "the products' parting", "ΔH_kJ_per_mol": 268, "log10_of_the_prefactor_of_exp(−ΔH/RT)_per_s": 17.3}}, "400 °C": {"log10_of_the_rate_per_s": {"ωB97M-V": -3.5, "PBE0-D3(BJ)": -1.8, "r²SCAN-D4": -2.7, "ωB97M(2)": -4.6, "CCSD(T)": -5.3}, "spread_across_methods_in_powers_of_ten": 3.4, "in_ωB97M-V": {"set_by": "the products' parting", "ΔH_kJ_per_mol": 268, "log10_of_the_prefactor_of_exp(−ΔH/RT)_per_s": 17.3}}}, "species": [{"species": "Cu(iPr-fmd)", "name": "(N,N'-diisopropylformamidinato)copper", "formula": "C7H15CuN2", "spin": "singlet", "spins_tried": ["singlet", "triplet"], "starts_relaxed": {"by the learned potential": 42, "by DFT, until clearly higher": 2}, "in_PBE0-D3(BJ)": {"bonds_to_the_centre": [{"ligand": "iPr-fmd", "count": 1, "binds": "by 2 of its 2 possible donor atoms", "distances_Å": {"Cu–N": [2.011, 2.012]}, "sum_of_those_bonds'_orders": 0.67, "ligand's_intrinsic_charge_e": -0.61}], "angles_degrees": {"N–Cu–N": [68]}, "centre's_charge_e": {"intrinsic": 0.61, "Bader": 0.58}, "dipole_moment_D": 0.61, "highest_filled_level_eV": -5.33, "orbital_gap_eV": 3.64, "zero_point_energy_kJ_per_mol": 564.6, "entropy_at_298_K_J_per_mol_K": 466, "strongest_harmonic_infrared_bands_[cm⁻¹,km/mol]": [[1366, 157], [1616, 923], [3040, 108], [3117, 133], [3128, 122]], "atoms_Å": "Cu 0.000 0.000 0.000; C -1.291 3.627 0.847; C -0.213 3.329 -0.184; C -0.746 3.522 -1.597; N 0.287 1.990 -0.015; C 1.548 1.739 0.250; N 1.917 0.484 0.372; C 3.272 0.106 0.677; C 3.843 -0.761 -0.436; C 3.333 -0.618 2.015; H -1.688 4.637 0.728; H -2.117 2.919 0.734; H -0.897 3.524 1.860; H 0.614 4.039 -0.030; H -1.136 4.533 -1.740; H 0.039 3.344 -2.334; H -1.555 2.813 -1.788; H 2.275 2.555 0.365; H 3.886 1.016 0.753; H 4.869 -1.064 -0.216; H 3.236 -1.663 -0.551; H 3.833 -0.226 -1.386; H 2.711 -1.517 1.978; H 2.956 0.018 2.817; H 4.354 -0.919 2.258"}}, {"species": "Cu", "name": "copper atom", "formula": "Cu", "spin": "doublet", "⟨S²⟩_in_ωB97M-V": 0.75, "in_PBE0-D3(BJ)": {"centre's_intrinsic_spin_population": 1.0, "dipole_moment_D": 0.0, "highest_filled_level_eV": -5.53, "orbital_gap_eV": 2.73, "zero_point_energy_kJ_per_mol": 0.0, "entropy_at_298_K_J_per_mol_K": 166, "atoms_Å": "Cu 0.000 0.000 0.000"}}, {"species": "iPr-fmd", "name": "the neutral radical of the N,N'-diisopropylformamidinato ligand", "formula": "C7H15N2", "smiles": "CC(C)[N]C=NC(C)C", "spin": "doublet", "⟨S²⟩_in_ωB97M-V": 0.785}], "notes_on_the_results": {"doubts": ["The DFT code warned of Cu in CCSD(T) (reference not lowest), so that method's value is less sure."]}, "run_times": ["search over shapes, conformers and spins, with the learned potential OrbMol-v2, 2 runs (24 to 25 atoms): 85 to 86 s each on 4 vCPUs (AMD EPYC, Intel Xeon).", "PBE0-D3(BJ) relaxations and vibrations, in the DFT code, 2 runs (24 to 25 atoms): 159 to 527 s each on 8 vCPUs (AMD EPYC).", "single points in four functionals, with PBE0's charges and bond orders, in the DFT code, 2 runs (24 to 25 atoms): 88 to 969 s each on 8 vCPUs (AMD EPYC).", "PBE0-D3(BJ) relaxations and vibrations, in the DFT code (1 atoms): 16 s on 4 vCPUs (AMD EPYC).", "single points in four functionals, with PBE0's charges and bond orders, in the DFT code (1 atoms): 23 s on 4 vCPUs (AMD EPYC).", "CCSD(T) in a triple-zeta basis, and MP2 in a quadruple-zeta one, in the DFT code, 2 runs (24 to 25 atoms): 35 to 64 s each on one H200.", "CCSD(T) in a triple-zeta basis, and MP2 in a quadruple-zeta one, in the DFT code, 2 runs (1 atoms): 8 to 10 s each on 4 vCPUs (AMD EPYC).", "PBE0-D3(BJ) single points of the two unrelaxed fragments, in the DFT code (24 atoms): 17 s on 8 vCPUs (AMD EPYC)."]}